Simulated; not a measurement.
{"formula": "C10H4AgN2S8", "space_group": "Pnnm", "property": "orbital make-up of the electronic states", "method": {"name": "r²SCAN+rVV10, with Löwdin's projections of the states", "program": "our DFT code", "known_error": "In our tests on 61 crystals, our DFT code and VASP agreed within 0.05 eV on a centre and 1 point on a share nine times in ten, but another choice of orbitals often changes a share by 10 to 60% of itself, and typically moves a centre by 0.1 eV, or by 0.3 for an early metal's d and 0.7 for a metal's p."}, "notes": ["Our DFT code projects the states on free atoms' orbitals, made orthogonal by Löwdin's method, and our own script averages over energy, so counts and shares are approximate.", "A shell's centre is the mean energy of the middle 80% of its filled states, over all its element's atoms, and its marks are the means around their 10% and 90% points. Its count includes its share of the bonds, so a formally empty shell has one too.", "Energies are from the Fermi level, and states are counted down to −12 eV. A shell may have gaps between its marks, so its centre is a mean and needn't be a level. Weight in a distant band can pull a mark far out, and the centre too.", "Densities of states are of both spins, and are converged to about 5%, except beside narrow peaks and in dips. Those at the Fermi level are averaged over about 0.1 eV, so beside a steep edge they take in its tail.", "The rest of the states lies in shells that aren't named, such as most elements' outer s, or in no orbital, as between the atoms. Most metals' empty p shells aren't projected on, so their neighbours' counts and shares take in part of that weight."], "caution": "Some of these results are doubtful; see the notes after them.", "structure": {"cell": {"a": 4.081, "b": 20.62, "c": 8.627}, "sites": [["Ag", "2a", 0, 0, 0], ["C", "4g", 0.063, 0.2548, 0], ["C", "4g", 0.3101, 0.9216, 0], ["C", "4g", 0.4091, 0.5283, 0], ["C", "8h", 0.101, 0.6303, 0.079], ["N", "4g", 0.4827, 0.8766, 0], ["H", "4g", 0.1724, 0.7704, 0], ["H", "4g", 0.2584, 0.2187, 0], ["S", "8h", 0.0919, 0.3054, 0.1727], ["S", "8h", 0.2114, 0.0662, 0.3291]], "relaxed_in": "r²SCAN+rVV10", "starting_structure": "a measured one from the Crystallography Open Database"}, "values": {"filled_shells": {"Ag 4d": {"electrons_per_atom": 9.7, "centre_eV": -3.52, "lower_mark_eV": -5.6, "upper_mark_eV": -2.2}, "C 2p": {"electrons_per_atom": 2.6, "centre_eV": -6.06, "lower_mark_eV": -10.1, "upper_mark_eV": -2.6}, "N 2p": {"electrons_per_atom": 3.6, "centre_eV": -3.72, "lower_mark_eV": -5.8, "upper_mark_eV": -2.6}, "H 1s": {"electrons_per_atom": 0.6, "centre_eV": -7.08, "lower_mark_eV": -11.1, "upper_mark_eV": -3.5}, "S 3p": {"electrons_per_atom": 3.7, "centre_eV": -4.93, "lower_mark_eV": -8.9, "upper_mark_eV": -1.7}}, "states_at_the_fermi_level_per_eV_per_atom": 0.071, "mean_states_per_eV_per_atom_in_ranges_from_the_fermi_level": {"−1.5 to 0 eV": 0.14, "−0.3 to 0 eV": 0.075, "0 to 0.3 eV": 0.086, "0 to 1.5 eV": 0.027}, "shares_at_the_fermi_level_percent": {"S 3p": 61, "C 2p": 34, "H 1s": 1, "N 2p": 1, "the rest": 3}, "states_at_the_fermi_level_per_eV_per_atom_of_its_element": {"Ag 4d": 0.004, "C 2p": 0.06, "N 2p": 0.005, "H 1s": 0.003, "S 3p": 0.14}}, "ground_state": {"method": "r²SCAN+rVV10", "program": "our DFT code", "energy_above_hull_meV_per_atom": 404, "magnetic_order": "none"}, "notes_on_the_results": {"notes": ["What a shell has below the lowest energy that is counted, as in the 2s bands of N, O and F, is left out, so its count can be short. That limit may run through a band here, so the marks and centres of C 2p and H 1s may depend on it.", "Within 1.5 eV of the Fermi level the density of states, per eV and atom and averaged over about 0.1 eV, is highest (0.25) at −1.45 eV. It stays above half of that from −1.88 to −1.27 eV, which reaches beyond those 1.5 eV. Unaveraged, it is under 0.002, as in a gap or a very light band, from about +0.43 to +1.68 eV.", "The remaining notes are on the crystal's structure and ground state.", "The ground state's Fermi level lies about 0.4 eV below a gap of about 1.3 eV, with 2 holes between them for every 50 atoms."]}, "run_times": {"this_property": ["Our DFT code, r²SCAN+rVV10 single point with density of states (50 atoms, 108 k-points, 512-point k-mesh for the density of states): 3.0 min on 16 vCPUs (Intel Xeon)."]}}